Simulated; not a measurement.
{"formula": "La4CoBi", "space_group": "C2/c", "property": "orbital make-up of the electronic states", "method": {"name": "r²SCAN, with Löwdin's projections of the states", "program": "our DFT code", "known_error": "In our tests on 61 crystals, our DFT code and VASP agreed within 0.05 eV on a centre and 1 point on a share nine times in ten, but another choice of orbitals often changes a share by 10 to 60% of itself, and typically moves a centre by 0.1 eV, or by 0.3 for an early metal's d and 0.7 for a metal's p."}, "notes": ["Our DFT code projects the states on free atoms' orbitals, made orthogonal by Löwdin's method, and our own script averages over energy, so counts and shares are approximate.", "A shell's centre is the mean energy of the middle 80% of its filled states, over all its element's atoms, and its marks are the means around their 10% and 90% points. Its count includes its share of the bonds, so a formally empty shell has one too.", "Energies are from the Fermi level, and states are counted down to −12 eV, or −17 for La 5d, Bi 6s and Bi 6p. A shell may have gaps between its marks, so its centre is a mean and needn't be a level. Weight in a distant band can pull a mark far out, and the centre too.", "Densities of states are of both spins, and are converged to about 5%, except beside narrow peaks and in dips. Those at the Fermi level are averaged over about 0.1 eV, so beside a steep edge they take in its tail.", "The rest of the states lies in shells that aren't named, such as most elements' outer s, or in no orbital, as between the atoms. Most metals' empty p shells aren't projected on, so their neighbours' counts and shares take in part of that weight.", "The d shell of La is wide enough to take in part of the neighbours' states, so its weight in the filled states and at the Fermi level can be too high.", "The f shell of La is empty in the free atom, so its count is mixed in from other states, and its weight in the filled states and at the Fermi level depends much on the projection.", "These states are calculated without spin–orbit coupling, which would split Bi 6p.", "The remaining notes are on the crystal's structure and ground state.", "r²SCAN puts the magnetic metals Cr, Fe and Co too low in energy beside many of their compounds, so one that has been made can seem unstable, most of all where that element is among its competing phases."], "values": {"filled_shells": {"La 5d": {"electrons_per_atom": 2.3, "centre_eV": -1.66, "lower_mark_eV": -3.2, "upper_mark_eV": -0.3}, "La 4f": {"electrons_per_atom": 0.2, "centre_eV": -1.44, "lower_mark_eV": -2.6, "upper_mark_eV": -0.2}, "Co 3d": {"electrons_per_atom": 7.9, "centre_eV": -2.01, "lower_mark_eV": -2.5, "upper_mark_eV": -1.4}, "Bi 6s": {"electrons_per_atom": 1.6, "centre_eV": -11.01, "lower_mark_eV": -11.1, "upper_mark_eV": -10.9}, "Bi 6p": {"electrons_per_atom": 3.6, "centre_eV": -2.64, "lower_mark_eV": -3.4, "upper_mark_eV": -1.6}}, "states_at_the_fermi_level_per_eV_per_atom": 0.72, "mean_states_per_eV_per_atom_in_ranges_from_the_fermi_level": {"−1.5 to 0 eV": 0.67, "−0.3 to 0 eV": 0.77, "0 to 0.3 eV": 1.03, "0 to 1.5 eV": 1.45}, "shares_at_the_fermi_level_percent": {"La 5d": 68, "La 4f": 8, "Co 3d": 7, "Bi 6p": 3, "Bi 6s": 1, "the rest": 14}, "states_at_the_fermi_level_per_eV_per_atom_of_its_element": {"La 5d": 0.73, "La 4f": 0.084, "Co 3d": 0.31, "Bi 6s": 0.023, "Bi 6p": 0.13}}, "structure": {"cell": {"a": 15.307, "b": 6.186, "c": 8.322, "beta": 106.36}, "sites": [["La", "8f", 0.0871, 0.1463, 0.9379], ["La", "8f", 0.1813, 0.3879, 0.6452], ["Co", "4c", 0.25, 0.25, 0], ["Bi", "4e", 0, 0.3509, 0.25]], "relaxed_in": "r²SCAN", "starting_structure": "a calculated one from the Alexandria database"}, "ground_state": {"method": "r²SCAN", "program": "our DFT code", "energy_above_hull_meV_per_atom": 96, "magnetic_order": "none"}, "notes_on_the_results": {"notes": ["Within 1.5 eV of the Fermi level the density of states, per eV and atom and averaged over about 0.1 eV, is highest (1.87) at +1.05 eV. Within 1.5 eV of the Fermi level it is lowest (0.21) at −1.40 eV."]}, "run_times": {"this_property": ["Our DFT code, r²SCAN single point with density of states (12 atoms, 180 k-points, 1,296-point k-mesh for the density of states): 61 s on 16 vCPUs (AMD EPYC)."]}}